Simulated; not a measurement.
{"formula": "ScTi3Co4", "space_group": "P4/mmm", "property": "electric field gradients and quadrupole couplings", "method": {"name": "r²SCAN", "program": "dft", "known_error": "In our tests on 74 crystals, none a known magnet or with a U, 83 quadrupole couplings lay typically 10% from the measured ones, but small ones can be far off, and in four salts with nearly degenerate d orbitals Fe's Mössbauer splittings were mostly 1.6 to 3 times too large."}, "notes": ["The gradients are for atoms at rest. Vzz is the tensor's principal value of largest size. A coupling is the size of eQVzz/h, for the isotope's tabulated quadrupole moment Q (Stone, IAEA, INDC(NDS)-0833, 2021). A site's number counts its element's sites in the structure's order.", "The gradients are those of the magnetic state, whose order, uneven filling of the orbitals or slight distortion can give a site a gradient or an asymmetry that the structure's symmetry forbids. Where it makes a site's atoms differ, the largest is given. An NQR line leaves out the hyperfine field of that order, which would split it.", "The remaining notes are on the crystal's structure and ground state.", "r²SCAN puts the magnetic metals Cr, Fe and Co too low in energy beside many of their compounds, so one that has been made can seem unstable, most of all where that element is among its competing phases.", "r²SCAN can give a metal moments that are too large, or that the real one lacks, and can choose the wrong order."], "caution": "Some of these results are doubtful; see the notes after them.", "values": {"sites": {"Sc": {"Vzz_1e21_V_per_m2": 0.03}, "Ti1": {"Vzz_1e21_V_per_m2": 0.96, "asymmetry": 0.0, "isotope": "49Ti", "quadrupole_coupling_size_MHz": 5.76, "highest_NQR_line_MHz": 1.23}, "Ti2": {"Vzz_1e21_V_per_m2": -1.0, "asymmetry": 0.0, "isotope": "49Ti", "quadrupole_coupling_size_MHz": 5.97, "highest_NQR_line_MHz": 1.28}, "Ti3": {"Vzz_1e21_V_per_m2": -0.08, "asymmetry": 0.0, "isotope": "49Ti", "quadrupole_coupling_size_MHz": 0.456, "highest_NQR_line_MHz": 0.098}, "Co": {"Vzz_1e21_V_per_m2": 0.45, "asymmetry": 0.71, "isotope": "59Co", "quadrupole_coupling_size_MHz": 4.57, "highest_NQR_line_MHz": 0.927}}}, "structure": {"cell": {"a": 4.278, "c": 6.058}, "sites": [["Sc", "1a", 0, 0, 0], ["Ti", "1b", 0, 0, 0.5], ["Ti", "1c", 0.5, 0.5, 0], ["Ti", "1d", 0.5, 0.5, 0.5], ["Co", "4i", 0, 0.5, 0.261]], "relaxed_in": "r²SCAN", "starting_structure": "a calculated one from the Alexandria database"}, "ground_state": {"method": "r²SCAN", "program": "dft", "energy_above_hull_meV_per_atom": 18, "magnetic_order": "ferromagnetic"}, "notes_on_the_results": {"notes": ["At Ti1, Ti2, Ti3 and Co, a coarser mesh of k-points may change the gradient by up to a quarter, or by 0.04 × 10²¹ V/m² where it is small.", "At Sc the asymmetry comes out as 0.00, with Vzz along c, and 45Sc's coupling and highest NQR line as 0.162 and 0.035 MHz. Only Vzz is given as a value, and it shows only that the gradient is near zero, since in a metal so small a one may be mostly the k-mesh's noise."]}, "run_times": {"this_property": ["r²SCAN single point with electric field gradients, 2 runs (8 atoms, spin-polarised): 34 s (1,694 k-points) and 76 s (3,528 k-points) on 16 vCPUs (AMD EPYC)."]}}